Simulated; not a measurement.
{"formula": "La2Au3Al4Sn", "space_group": "P-4m2", "property": "Mössbauer parameters", "of": {"nucleus": "197Au"}, "method": {"name": "r²SCAN", "program": "dft", "known_error": "Those of linear gold(I) were 11 to 38% too small, and those of square-planar gold(III) up to 1.9 mm/s off, most of all where the measured one is near zero."}, "notes": ["Spin–orbit coupling is left out, which can move the gradients at and beside Au and Sn. In our tests it moved some heavy elements' by next to nothing, and Bi's in Bi₂Se₃ by over half.", "The line was fitted to shifts from −1.47 to +2.45 mm/s, so one outside that range may be further off."], "structure": {"cell": {"a": 4.469, "c": 10.702}, "sites": [["La", "2g", 0, 0.5, 0.2563], ["Au", "1a", 0, 0, 0], ["Au", "2g", 0, 0.5, 0.6229], ["Al", "1c", 0.5, 0.5, 0.5], ["Al", "1d", 0, 0, 0.5], ["Al", "2g", 0, 0.5, 0.8543], ["Sn", "1b", 0.5, 0.5, 0]], "relaxed_in": "r²SCAN", "starting_structure": "a calculated one from the Alexandria database"}, "values": {"sites": {"Au1": {"isomer_shift_mm_per_s": null, "quadrupole_splitting_mm_per_s": -2.66, "Vzz_1e21_V_per_m2": -25.1, "asymmetry": 0, "Vzz_axis": "along c"}, "Au2": {"isomer_shift_mm_per_s": null, "quadrupole_splitting_mm_per_s": 0.46, "Vzz_1e21_V_per_m2": 4.34, "asymmetry": 0.21, "Vzz_axis": "along c (towards a neighbouring Al)"}}}, "ground_state": {"method": "r²SCAN", "program": "dft", "energy_above_hull_meV_per_atom": 11, "magnetic_order": "none"}, "notes_on_the_results": {"notes": ["The parameters are for atoms at rest. Velocities are for the γ ray of 77.3 keV. The splitting has the sign of eQVzz, for the ground level's tabulated quadrupole moment Q of +547 mb (Stone, IAEA, INDC(NDS)-0833, 2021). A site's number counts its element's sites in the structure's order.", "At Au1 the isomer shift comes out as +3.54 mm/s.", "At Au2 the isomer shift comes out as +5.17 mm/s.", "By Löwdin's projections in the DFT code, Au1's d orbitals hold 9.59 electrons, and dxy + dx²−y² − (dxz + dyz)/2 − dz² is +0.02, with z along the axis of Vzz; Au2's d orbitals hold 9.52 electrons, and dxy + dx²−y² − (dxz + dyz)/2 − dz² is +0.01, with z along the axis of Vzz. These counts move charge from anions to cations, so they compare only between sites with like neighbours, and to about 0.03 electron. A positive imbalance makes Vzz more positive, but uneven p orbitals, which aren't counted, often outweigh it.", "The isomer shift is against a source in Pt, from the density at the nucleus by a straight line that is fitted to the measured shifts of 12 sites. It misses those by nearly a fifth of their range, so the shift isn't given as a value."]}, "run_times": {"this_property": ["r²SCAN single point with electric field gradients (10 atoms, 1,960 k-points): 2.1 min on 4 vCPUs (Intel Xeon).", "r²SCAN single point with electric field gradients on a coarser k-mesh as a check (10 atoms, 864 k-points): 58 s on 4 vCPUs (Intel Xeon).", "r²SCAN single point (10 atoms, 384 k-points): 36 s on 4 vCPUs (AMD EPYC).", "Together these used 15 vCPU-minutes."]}}